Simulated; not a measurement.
{"formula": "PaHSeI", "space_group": "R3m", "property": "plasma frequency and Fermi velocity", "method": {"name": "r²SCAN+rVV10", "program": "The DFT code and BoltzTraP2 26.3.1", "known_error": "In our tests on 28 metals, its plasma frequencies missed the measured ones by 13% in the median and were mostly too high, most of all in the magnets Fe and FeSn, at 1.7 and 2.6 times the measured."}, "notes": ["BoltzTraP2 interpolated the bands from 598 irreducible k-points. The sums over the Fermi surface are at 300 K, without spin–orbit coupling. The plasma frequency is Drude's, unscreened. All electrons are taken to have one mean free path λ, which isn't calculated. Correlations that make electrons heavier are left out.", "In reality an actinide's 5f bands are much changed by spin–orbit coupling and by correlation, which are left out, so these figures are only a rough guide wherever those bands reach the Fermi level.", "These are the figures of the magnetic order that is given, and can change much with that order.", "The remaining notes are on the crystal's structure and ground state.", "Few compounds of Pa have been made, so a missing competing phase is likelier than usual.", "A partly filled 5f shell has several states in r²SCAN, and a calculation can end in one that is up to 0.1 eV per atom above the lowest, with another gap and another ranking of the magnetic orders.", "r²SCAN puts the filled 5f levels of protactinium too high and the empty ones too low, which can close a gap, and then makes its magnetic order unreliable.", "r²SCAN+rVV10 can give a metal moments that are too large, or that the real one lacks, and can choose the wrong order."], "caution": "The crystal's structure or ground state is in some doubt; see the notes after the results.", "values": {"plasma_frequency_eV": 0.7, "rms_fermi_velocity_1e5_m_per_s": 0.97, "resistivity_times_mean_free_path_1e-16_ohm_m2": 114, "lowest_plasma_frequency_eV": 0.4, "highest_plasma_frequency_eV": 0.81, "resistivity_times_mean_free_path_along_best_axis_1e-16_ohm_m2": 94.4, "resistivity_times_mean_free_path_along_worst_axis_1e-16_ohm_m2": 196, "spin_polarisation_of_current_percent": 100}, "structure": {"cell": {"a": 3.983, "c": 21.541}, "sites": [["Pa", "3a", 0, 0, 0], ["H", "3a", 0, 0, 0.341], ["Se", "3a", 0, 0, 0.588], ["I", "3a", 0, 0, 0.7703]], "relaxed_in": "r²SCAN+rVV10", "starting_structure": "a calculated one from the Alexandria database"}, "ground_state": {"method": "r²SCAN+rVV10", "program": "dft", "energy_above_hull_meV_per_atom": 0, "magnetic_order": "ferromagnetic", "kind_of_order_is_decided_in_this_method": false}, "notes_on_the_results": {"notes": ["The plasma frequency is 0.81 eV in the ab plane and 0.40 along c, with a root mean square of 0.70.", "The resistivity times λ is 94.4 × 10⁻¹⁶ Ω m² in the ab plane and 196 along c, with a harmonic mean of 114.", "The mean plasma frequency is 0.70 eV for the majority spin and 0.00 eV for the minority spin, which add in squares. In these sums the two spins have 0.49 and 0.00 states per eV and atom. With one relaxation time, the current's spin polarisation is 100%, in favour of the majority spin.", "The remaining notes are on the crystal's structure and ground state.", "The ground state's moments on protactinium are the spins alone, without the orbital moments that spin–orbit coupling brings. The real moments on protactinium, and their order, may be quite different, or they may vanish.", "The magnetic order is undecided, since the lowest states are too close to rank with confidence.", "Spin–orbit coupling takes the ground state's density of states at the Fermi level from 0.47 to 0.60 per eV per atom."]}, "run_times": {"this_property": ["r²SCAN+rVV10 single point with band energies, 5 runs (4 atoms, 3,136 k-points, spin-polarised): from 19 s (bands at 264 k-points) to 25 s (bands at 320 k-points) on 16 vCPUs (AMD EPYC), summing to 1.8 min.", "BoltzTraP2, band interpolation and Boltzmann transport, 3 runs (4 atoms, 5 bands): from 3 s (98 irreducible k-points) to 6 s (598 irreducible k-points) on 4 vCPUs (Intel Xeon), summing to 12 s.", "Together these used 30 vCPU-minutes."]}}